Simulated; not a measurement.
{"formula": "ZrTiCr2Fe2", "space_group": "Cm", "property": "altermagnetism and spin splitting", "method": {"name": "r²SCAN", "program": "dft", "known_error": "Its classing of a given order agreed with a second analysis for all 137 antiferromagnets in our tests, so it is as sure as the calculated order and structure."}, "notes": ["The remaining notes are on the crystal's structure and ground state.", "r²SCAN puts the magnetic metals Cr, Fe and Co too low in energy beside many of their compounds, so one that has been made can seem unstable, most of all where that element is among its competing phases.", "r²SCAN can give a metal moments that are too large, or that the real one lacks, and can choose the wrong order."], "structure": {"cell": {"a": 8.68, "b": 4.983, "c": 7.918, "beta": 89.41}, "sites": [["Zr", "2a", 0, 0, 0], ["Zr", "2a", 0.3344, 0, 0.8672], ["Ti", "2a", -0.0015, 0, 0.3773], ["Ti", "2a", 0.3318, 0, 0.4882], ["Cr", "2a", 0.6668, 0, 0.9225], ["Cr", "2a", 0.6647, 0, 0.4384], ["Cr", "4b", 0.0807, 0.2406, 0.6671], ["Fe", "2a", 0.497, 0, 0.1917], ["Fe", "2a", 0.8346, 0, 0.6701], ["Fe", "4b", 0.2495, 0.247, 0.1916]], "relaxed_in": "r²SCAN", "starting_structure": "a calculated one from the Alexandria database"}, "values": {"is_altermagnet": false, "largest_spin_moment_within_a_sphere_μB": 2.38}, "ground_state": {"method": "r²SCAN", "program": "dft", "energy_above_hull_meV_per_atom": 147, "magnetic_order": "antiferromagnetic"}, "notes_on_the_results": {"notes": ["In the calculated order, spins are opposed in all of the Cr2–Cr3 pairs at 2.33 Å and in all of the Cr2–Fe2 pairs at 2.37 Å. An element's sites are numbered as they come in the structure. The real crystal's pattern can be another.", "It isn't an altermagnet, since a translation takes one spin's atoms to the other's, which makes the two spins' bands the same at every k-point. None of the orders that were searched is one."]}}